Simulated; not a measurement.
{"material": "amorphous SiO₂/largely crystalline HfO₂ with an oxide layer of Tm, at 10.9×10¹⁴ cations/cm²", "family": "thinner and thicker dipole layers between amorphous silica and largely crystalline hafnia", "design": {"dopant": "Tm", "codopant": null, "share": 50, "cations": 12}, "added_cations_1e14_per_cm2": {"Tm": 10.88}, "method": "Learned potentials made this structure. NEP89 quenched the two films, and PET-MAD relaxed them, and then, with every mass set to 25 u, melted the middle of the stack at 5000 K, held it at 3200 K for 4.5 ps, cooled it to 1400 K in 9 ps and then to 100 K, and relaxed it. r²SCAN in our DFT code at 500 eV (PAW, Γ point, dipole correction) then relaxed it for up to 12 steps, towards 0.12 eV/Å. Atoms tagged 0 stayed where the potentials put them, and those tagged 2 moved as one body. The undoped stacks' and crystalline oxides' values were calculated beforehand in our DFT code, with the same PAW files. A threshold shift is the vacuum step of a blank, which is the same stack with a layer of HfO₂, less this stack's. The learned potential is poor for open 4f shells, so it melted Lu in place of Tm, and only the DFT relaxation tells the two apart. There Tm is trivalent, with its 4f electrons held in the core, so their levels are left out of the gap. The blank's layer has as many cations as this one. What HSE06 adds to the blank is taken from a blank with eight. No cell was tested for whether bonds still join the silica to the hafnia.", "check_against_measurements": "At this dose the method failed its check. With La, Al and Y, mean shifts from the blank were 0.37 V off, where predicting no shift gives 0.29, though the three came out in the measured order. From the stack with no layer, which wasn't the check's zero, they were 0.20 V off. The measured values were interpolated or scaled from other doses, and the other elements and quantities are unchecked at this one. No measured shift was compared for Tm.", "limits": "There is no silicon channel, gate metal or fixed charge, and the layer was put at the interface by hand. The potentials have no explicit long-range electrostatics. PET-MAD's energies favour large dipoles more than r²SCAN's do, so it probably exaggerates differences between layers. The slab's free faces can set its gap. The melt's height is fixed by an assumed volume for each oxide, which the added thickness mostly repeats.", "note": "This is one small glass. Its step scatters from glass to glass by 0.6 to 1.2 V, depending on the layer, so only the mean of many is a prediction. A state's shares are as our DFT code divides it among the atoms, and another division would give other shares.", "caution": "Some of these results are doubtful; see the notes after them.", "zero_of_the_shifts": "The blank only adds HfO₂ to HfO₂, which should shift nothing, yet its vacuum step lies 0.41 ± 0.05 V from that of the stack with no layer, for an unknown cause. So the zero of these shifts is unsure by about that much, and those from the blank were mostly more negative than the measured ones. This layer's mean shift is negative from the blank and positive from the stack with no layer, so the calculation doesn't show which way it moves a threshold.", "threshold_shift_of_all_cells_V": {"mean": -0.392, "standard_error": 0.08, "cells": 128, "mean_from_the_stack_with_no_layer": 0.018}, "r2SCAN": {"vacuum_step_hafnia_less_silica_eV": -1.686, "slab_gap_eV": 4.396, "highest_filled_state_shares": {"Si": 0.04, "O": 0.94, "Hf": 0.0, "Tm": 0.03}, "lowest_empty_state_shares": {"Si": 0.02, "O": 0.54, "Hf": 0.31, "Tm": 0.13}, "threshold_shift_V": 0.64, "largest_force_left_eV_per_angstrom": 0.083, "dopants": {"Tm": {"effective_coordination_number": 5.2, "oxygen_bond_angstrom": 2.195, "share_of_its_oxygens_on_Si": 0.51, "share_of_its_oxygens_on_Hf": 0.43}}, "Si_O_Si_bridges": 39, "oxygens_on_one_Si": 18, "O_O_bonds": 0}, "structure_from_the_learned_potentials": {"cell_angstrom": [10.5, 10.5, 30.0], "elements": "Si O O Si Si Si Si O O Si Si O Si O O O O O O Si O O Si O O O O Si O Si O Si O O O O O O Si O O O Si O Si O Si Si O Si O Si Si O O Si O O O O O O O Si O Si O O O O O O O O O Hf Hf Hf O O O Hf O Hf O Hf O Hf Hf Hf O O O Hf O O Hf Hf O O Hf Hf O O O Hf O O Hf O O Hf O O O O O Hf Hf O O Hf O O Hf O O Hf Hf O O O O O O O O O O O Hf O O O O Tm O O Tm O O Tm O O O Tm Tm Tm Tm O Tm O O Tm O O O O Tm O Tm Tm O O", "tags": "000110000011010101110110011001011111011101001111100011011110010010101010121212222212222122112112112121211122111211212122112212222111211211211122111111111111111111111111111111", "positions_angstrom": [[0.76, 0.581, 5.706], [4.452, 4.374, 7.872], [8.65, 3.185, 6.595], [4.551, 4.89, 11.478], [9.179, 4.397, 10.359], [4.683, 7.5, 6.405], [5.706, 1.906, 5.798], [0.191, 9.733, 6.413], [2.17, 0.05, 5.054], [8.631, 1.666, 6.006], [7.523, 9.258, 12.093], [2.854, 8.532, 17.451], [9.533, 9.768, 7.555], [1.972, 1.786, 14.086], [4.379, 6.017, 5.793], [5.594, 6.193, 14.845], [1.183, 1.844, 6.631], [0.581, 9.052, 11.293], [8.464, 5.876, 10.709], [9.104, 8.291, 14.637], [5.341, 3.475, 5.534], [5.335, 10.064, 9.296], [7.049, 6.597, 10.531], [3.704, 10.429, 7.308], [3.813, 7.754, 7.761], [4.545, 1.11, 13.831], [10.391, 4.324, 11.424], [9.352, 4.511, 7.199], [2.787, 3.875, 5.895], [4.109, 5.64, 14.481], [4.206, 8.718, 5.415], [7.097, 3.418, 12.075], [10.13, 9.985, 9.054], [7.727, 4.553, 12.998], [8.038, 8.751, 13.518], [6.975, 1.983, 12.783], [7.197, 1.58, 5.256], [6.178, 10.087, 12.453], [3.569, 3.466, 8.962], [5.529, 6.042, 10.808], [8.646, 0.603, 7.248], [3.519, 4.361, 10.355], [1.56, 3.396, 6.843], [2.054, 3.38, 8.388], [1.998, 8.69, 12.024], [3.869, 4.209, 15.24], [2.992, 0.53, 14.007], [8.086, 1.934, 15.184], [1.606, 7.527, 13.127], [7.62, 7.162, 7.554], [9.89, 1.242, 5.013], [4.726, 0.668, 8.339], [6.078, 0.835, 13.45], [7.012, 0.665, 14.827], [8.622, 8.436, 7.551], [10.162, 10.252, 10.669], [6.875, 6.945, 8.971], [4.027, 1.926, 9.234], [8.289, 8.328, 16.102], [9.582, 4.357, 8.795], [0.354, 4.46, 6.564], [2.574, 10.02, 12.812], [4.675, 0.869, 5.079], [4.265, 4.461, 6.248], [8.622, 10.004, 11.224], [3.661, 10.243, 5.683], [3.083, 8.19, 10.971], [8.454, 5.859, 6.97], [7.181, 3.259, 15.598], [5.608, 1.663, 7.416], [9.296, 2.244, 14.207], [6.298, 7.531, 6.667], [10.192, 4.93, 21.209], [6.605, 1.475, 24.985], [5.603, 5.152, 17.496], [5.167, 1.474, 23.459], [6.16, 8.544, 19.632], [10.423, 4.969, 23.455], [6.279, 10.222, 23.172], [9.05, 4.968, 24.923], [3.754, 6.729, 22.98], [10.417, 1.473, 23.456], [7.547, 10.09, 19.07], [5.165, 8.475, 23.465], [3.752, 10.227, 22.977], [7.752, 10.222, 24.557], [9.012, 3.213, 22.972], [3.479, 6.7, 20.835], [7.755, 6.721, 24.557], [7.756, 3.218, 24.555], [2.256, 6.491, 19.052], [0.662, 4.248, 17.373], [3.794, 8.479, 24.937], [1.024, 4.867, 19.455], [7.641, 5.071, 20.905], [9.005, 6.723, 22.972], [3.532, 10.217, 20.906], [8.911, 10.143, 20.801], [1.353, 8.474, 24.984], [7.773, 1.468, 20.958], [2.502, 6.723, 24.562], [8.723, 3.265, 20.871], [6.288, 3.222, 23.164], [10.165, 6.637, 19.258], [2.115, 3.11, 19.388], [3.547, 3.202, 20.865], [1.039, 3.221, 23.164], [6.611, 4.969, 24.985], [0.974, 1.415, 19.783], [4.886, 1.517, 21.311], [0.338, 7.964, 17.146], [2.504, 3.221, 24.558], [4.915, 4.967, 21.231], [4.885, 10.197, 19.428], [1.032, 6.723, 23.171], [4.891, 8.481, 21.334], [1.03, 10.224, 23.171], [8.866, 6.799, 20.878], [2.5, 10.224, 24.561], [9.046, 8.473, 24.927], [2.329, 0.001, 19.036], [9.074, 7.045, 17.561], [3.795, 1.474, 24.933], [3.761, 3.22, 22.976], [6.111, 4.97, 19.481], [6.28, 6.724, 23.174], [1.359, 4.971, 24.984], [10.416, 8.474, 23.457], [5.172, 4.971, 23.46], [10.363, 10.144, 19.328], [7.491, 3.386, 19.01], [7.61, 8.485, 21.063], [9.002, 10.224, 22.97], [2.377, 1.407, 21.217], [4.882, 3.277, 19.251], [6.606, 8.472, 24.987], [3.213, 2.09, 16.841], [5.709, 8.704, 17.429], [1.353, 1.477, 24.986], [7.597, 6.994, 18.992], [1.385, 8.495, 18.862], [10.21, 1.403, 21.352], [3.799, 4.972, 24.929], [9.046, 1.468, 24.93], [10.417, 9.155, 14.66], [0.255, 5.881, 12.953], [2.402, 8.475, 20.712], [0.94, 4.321, 14.014], [9.099, 3.413, 17.493], [4.945, 6.824, 19.371], [8.624, 5.361, 16.755], [6.2, 1.486, 19.558], [8.005, 3.32, 10.718], [5.535, 3.67, 11.765], [5.775, 1.168, 17.364], [3.814, 0.082, 17.392], [1.918, 3.417, 15.744], [7.261, 10.162, 16.943], [4.58, 8.162, 9.591], [2.395, 4.968, 21.052], [4.49, 7.0, 17.145], [6.934, 8.002, 11.271], [10.06, 3.004, 19.356], [0.328, 2.504, 12.816], [0.137, 1.174, 11.204], [3.159, 6.684, 15.311], [8.676, 1.431, 16.634], [3.006, 10.115, 15.354], [1.73, 8.349, 15.424], [9.3, 6.676, 14.331], [7.502, 5.342, 14.894], [5.071, 3.157, 16.824], [3.886, 5.454, 12.849], [10.104, 8.434, 21.349]]}, "structure_after_r2SCAN": {"cell_angstrom": [10.5, 10.5, 30.0], "elements": "Si O O Si Si Si Si O O Si Si O Si O O O O O O Si O O Si O O O O Si O Si O Si O O O O O O Si O O O Si O Si O Si Si O Si O Si Si O O Si O O O O O O O Si O Si O O O O O O O O O Hf Hf Hf O O O Hf O Hf O Hf O Hf Hf Hf O O O Hf O O Hf Hf O O Hf Hf O O O Hf O O Hf O O Hf O O O O O Hf Hf O O Hf O O Hf O O Hf Hf O O O O O O O O O O O Hf O O O O Tm O O Tm O O Tm O O O Tm Tm Tm Tm O Tm O O Tm O O O O Tm O Tm Tm O O", "tags": "000110000011010101110110011001011111011101001111100011011110010010101010121212222212222122112112112121211122111211212122112212222111211211211122111111111111111111111111111111", "positions_angstrom": [[0.76, 0.581, 5.706], [4.452, 4.374, 7.872], [8.65, 3.185, 6.595], [4.671, 4.659, 11.382], [9.253, 4.24, 10.36], [4.683, 7.5, 6.405], [5.706, 1.906, 5.798], [0.191, 9.733, 6.413], [2.17, 0.05, 5.054], [8.631, 1.666, 6.006], [7.693, 8.985, 12.115], [3.276, 8.122, 17.291], [9.533, 9.768, 7.555], [2.163, 1.456, 14.075], [4.379, 6.017, 5.793], [5.777, 6.058, 14.848], [1.183, 1.844, 6.631], [0.734, 8.779, 11.231], [8.545, 5.691, 10.734], [9.381, 7.881, 14.508], [5.341, 3.475, 5.534], [5.376, 10.063, 9.27], [7.14, 6.402, 10.53], [3.704, 10.429, 7.308], [3.813, 7.754, 7.761], [4.727, 0.861, 13.781], [10.512, 4.102, 11.365], [9.352, 4.511, 7.199], [2.787, 3.875, 5.895], [4.392, 5.312, 14.413], [4.206, 8.718, 5.415], [7.101, 3.186, 11.97], [10.209, 9.87, 9.02], [7.502, 4.36, 12.963], [8.271, 8.529, 13.536], [7.064, 1.752, 12.673], [7.197, 1.58, 5.256], [6.341, 9.808, 12.44], [3.568, 3.441, 8.94], [5.652, 5.777, 10.704], [8.646, 0.603, 7.248], [3.491, 4.298, 10.35], [1.56, 3.396, 6.843], [2.054, 3.38, 8.388], [2.185, 8.486, 11.939], [4.37, 3.823, 15.084], [3.204, 0.227, 13.93], [8.37, 1.612, 15.023], [1.92, 7.337, 13.086], [7.62, 7.162, 7.554], [9.89, 1.242, 5.013], [4.726, 0.668, 8.339], [6.249, 0.588, 13.378], [7.252, 0.392, 14.699], [8.622, 8.436, 7.551], [10.298, 9.991, 10.637], [6.963, 6.924, 9.005], [4.006, 1.901, 9.222], [8.598, 7.767, 15.986], [9.582, 4.357, 8.795], [0.354, 4.46, 6.564], [2.763, 9.849, 12.647], [4.675, 0.869, 5.079], [4.265, 4.461, 6.248], [8.77, 9.695, 11.192], [3.661, 10.243, 5.683], [3.242, 7.955, 10.881], [8.454, 5.859, 6.97], [7.528, 2.926, 15.526], [5.608, 1.663, 7.416], [9.487, 1.98, 13.969], [6.298, 7.531, 6.667], [10.703, 4.415, 21.076], [7.122, 0.993, 24.81], [6.172, 4.763, 17.28], [5.684, 0.992, 23.284], [6.625, 8.096, 19.448], [10.939, 4.487, 23.28], [6.796, 9.741, 22.997], [9.566, 4.486, 24.748], [4.27, 6.247, 22.804], [10.934, 0.991, 23.281], [8.042, 9.624, 18.86], [5.681, 7.993, 23.29], [4.268, 9.745, 22.802], [8.269, 9.74, 24.382], [9.528, 2.732, 22.796], [3.961, 6.247, 20.671], [8.272, 6.239, 24.382], [8.272, 2.736, 24.38], [2.684, 6.075, 18.93], [1.138, 3.823, 17.25], [4.31, 7.997, 24.762], [1.504, 4.412, 19.312], [8.133, 4.598, 20.763], [9.522, 6.242, 22.797], [4.032, 9.778, 20.746], [9.408, 9.678, 20.62], [1.87, 7.992, 24.809], [8.292, 0.992, 20.774], [3.019, 6.242, 24.386], [9.233, 2.8, 20.706], [6.805, 2.74, 22.989], [10.547, 6.015, 19.102], [2.618, 2.66, 19.239], [4.061, 2.76, 20.691], [1.555, 2.739, 22.989], [7.127, 4.488, 24.81], [1.482, 0.982, 19.634], [5.401, 1.067, 21.137], [0.724, 7.557, 17.095], [3.021, 2.739, 24.383], [5.429, 4.523, 21.054], [5.37, 9.754, 19.266], [1.548, 6.241, 22.996], [5.401, 8.01, 21.16], [1.546, 9.742, 22.996], [9.326, 6.325, 20.729], [3.017, 9.743, 24.386], [9.562, 7.991, 24.752], [2.824, -0.428, 18.89], [9.502, 6.572, 17.446], [4.312, 0.992, 24.758], [4.277, 2.738, 22.8], [6.63, 4.561, 19.302], [6.797, 6.242, 22.998], [1.875, 4.489, 24.809], [10.933, 7.992, 23.282], [5.688, 4.489, 23.285], [10.868, 9.694, 19.176], [7.991, 2.953, 18.85], [8.106, 8.032, 20.87], [9.518, 9.742, 22.795], [2.885, 0.962, 21.068], [5.382, 2.862, 19.056], [7.122, 7.991, 24.812], [3.65, 1.685, 16.661], [6.124, 8.3, 17.262], [1.87, 0.995, 24.81], [8.005, 6.487, 18.853], [1.866, 8.101, 18.744], [10.721, 0.934, 21.188], [4.316, 4.49, 24.754], [9.562, 0.986, 24.755], [10.68, 8.753, 14.644], [0.664, 5.604, 12.824], [2.912, 8.044, 20.564], [1.312, 4.018, 13.883], [9.567, 2.986, 17.317], [5.388, 6.377, 19.179], [9.135, 4.934, 16.543], [6.703, 1.04, 19.383], [8.118, 3.128, 10.693], [5.562, 3.34, 11.494], [6.217, 0.734, 17.219], [4.251, -0.342, 17.21], [2.374, 3.092, 15.596], [7.688, 9.73, 16.732], [4.758, 8.095, 9.534], [2.906, 4.508, 20.894], [4.898, 6.587, 16.979], [7.015, 7.726, 11.385], [10.549, 2.526, 19.181], [0.598, 2.25, 12.703], [0.308, 0.896, 11.157], [3.301, 6.148, 15.289], [9.069, 1.04, 16.397], [3.277, 9.724, 15.206], [2.038, 7.948, 15.338], [9.549, 6.308, 14.06], [7.687, 5.067, 14.897], [5.517, 2.739, 16.71], [4.121, 5.207, 12.802], [10.615, 7.937, 21.146]]}, "notes_on_the_results": {"known_limit": "Where our DFT code holds a lanthanide's 4f shell in the core, it uses pslibrary's PAW files with an added f projector. That projector was set by agreement with VASP, so a repeat in VASP isn't wholly independent. "}, "run_times": ["melt and quench of 2 cells with the learned potential PET-MAD, 64 runs (174 atoms): 3,238 to 5,021 s each on 4 vCPUs (AMD EPYC).", "r²SCAN relaxation in our DFT code, 128 runs (174 atoms): 156 to 1,093 s each on 16 vCPUs (AMD EPYC, Intel Xeon).", "HSE06 single point in our DFT code, 4 runs (174 atoms): 609 to 1,750 s each on 16 vCPUs (AMD EPYC, Intel Xeon)."]}